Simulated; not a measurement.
{"formula": "Sr2NiAgSn4", "space_group": "Amm2", "property": "Mössbauer parameters", "of": {"nucleus": "119Sn"}, "method": {"name": "r²SCAN", "program": "dft", "known_error": "In our tests its isomer shifts missed 27 measured ones by 0.12 mm/s on average, and its splittings were typically a quarter off, and too large for tin(II)."}, "notes": ["The parameters are for atoms at rest. Velocities are for the γ ray of 23.87 keV. The splitting has the sign of eQVzz, for the excited level's tabulated quadrupole moment Q of −132 mb (Stone, IAEA, INDC(NDS)-0833, 2021). A site's number counts its element's sites in the structure's order.", "The isomer shift is against CaSnO₃ or SnO₂, from the density at the nucleus by a straight line that is fitted to the measured shifts of 27 sites. How well it ranks similar crystals hasn't been tested.", "Spin–orbit coupling is left out, which can move the gradients at and beside Sn. In our tests it moved some heavy elements' by next to nothing, and Bi's in Bi₂Se₃ by over half.", "Where the asymmetry is near 1, the signs and Vzz's axis say little."], "values": {"sites": {"Sn1": {"isomer_shift_mm_per_s": 1.99, "quadrupole_splitting_mm_per_s": 1.48, "Vzz_1e21_V_per_m2": 15.5, "asymmetry": 1.0}, "Sn2": {"isomer_shift_mm_per_s": 2.01, "quadrupole_splitting_mm_per_s": -0.59, "Vzz_1e21_V_per_m2": 6.71, "asymmetry": 0.63, "Vzz_axis": "along a"}, "Sn3": {"isomer_shift_mm_per_s": 1.94, "quadrupole_splitting_mm_per_s": -0.61, "Vzz_1e21_V_per_m2": 7.34, "asymmetry": 0.09, "Vzz_axis": "along a"}, "Sn4": {"isomer_shift_mm_per_s": 2.0, "quadrupole_splitting_mm_per_s": -1.62, "Vzz_1e21_V_per_m2": 18.3, "asymmetry": 0.64, "Vzz_axis": "along b"}}, "mean_isomer_shift_mm_per_s": 1.99}, "structure": {"cell": {"a": 4.556, "b": 4.637, "c": 19.748}, "sites": [["Sr", "2a", 0, 0, 0], ["Sr", "2b", 0.5, 0, 0.2174], ["Ni", "2a", 0, 0, 0.7889], ["Ag", "2b", 0.5, 0, 0.4389], ["Sn", "2a", 0, 0, 0.3525], ["Sn", "2a", 0, 0, 0.6609], ["Sn", "2b", 0.5, 0, 0.5754], ["Sn", "2b", 0.5, 0, 0.8518]], "relaxed_in": "r²SCAN", "starting_structure": "a calculated one from the Open Quantum Materials Database"}, "ground_state": {"method": "r²SCAN", "program": "dft", "energy_above_hull_meV_per_atom": 11, "magnetic_order": "none"}, "notes_on_the_results": {"notes": ["At Sn1 the asymmetry is so near 1 that the quadrupole splitting and Vzz have no sign.", "By Löwdin's projections, Sn1's valence shell holds 1.45 s and 2.88 p electrons, of which the p orbital along the axis of Vzz holds 1.14 electrons, and the two across it 0.87 each on average; Sn3's valence shell holds 1.34 s and 2.96 p electrons, of which the p orbital along the axis of Vzz holds 0.87 electrons, and the two across it 1.05 each on average; Sn4's valence shell holds 1.45 s and 2.87 p electrons, of which the p orbital along the axis of Vzz holds 0.82 electrons, and the two across it 1.03 each on average. These counts move charge from anions to cations, so they compare only between sites with like neighbours, and to about 0.03 electron. In our tests such counts followed large changes of a gradient, but not always those of about 10%. In a few test crystals an s electron was worth about +3.6 mm/s of shift, and a p electron −0.4."]}, "run_times": {"this_property": ["r²SCAN single point with electric field gradients, 2 runs (8 atoms): 26 s (896 k-points) and 48 s (1,872 k-points) on 16 vCPUs (AMD EPYC).", "r²SCAN single point (8 atoms, 432 k-points): 61 s on 4 vCPUs (AMD EPYC).", "Together these used 24 vCPU-minutes."]}}